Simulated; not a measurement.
{"formula": "Ta2NbZn", "space_group": "P4/mmm", "property": "orbital make-up of the electronic states", "method": {"name": "r²SCAN, with Löwdin's projections of the states", "program": "our DFT code", "known_error": "In our tests on 61 crystals, our DFT code and VASP agreed within 0.05 eV on a centre and 1 point on a share nine times in ten, but another choice of orbitals often changes a share by 10 to 60% of itself, and typically moves a centre by 0.1 eV, or by 0.3 for an early metal's d and 0.7 for a metal's p."}, "notes": ["Our DFT code projects the states on free atoms' orbitals, made orthogonal by Löwdin's method, and our own script averages over energy, so counts and shares are approximate.", "A shell's centre is the mean energy of the middle 80% of its filled states, over all its element's atoms, and its marks are the means around their 10% and 90% points. Its count includes its share of the bonds, so a formally empty shell has one too.", "In our tests against measurement (in arXiv:1505.05245 and arXiv:2007.11150), r²SCAN put the d states of Zn and Cd 1.6 to 3.2 eV too high.", "Energies are from the Fermi level, and states are counted down to −17 eV. A shell may have gaps between its marks, so its centre is a mean and needn't be a level. Weight in a distant band can pull a mark far out, and the centre too.", "Densities of states are of both spins, and are converged to about 5%, except beside narrow peaks and in dips. Those at the Fermi level are averaged over about 0.1 eV, so beside a steep edge they take in its tail.", "The rest of the states lies in shells that aren't named, such as most elements' outer s, or in no orbital, as between the atoms. Most metals' empty p shells aren't projected on, so their neighbours' counts and shares take in part of that weight.", "These states are calculated without spin–orbit coupling, which would split Ta 5d."], "values": {"filled_shells": {"Ta 5d": {"electrons_per_atom": 4.1, "centre_eV": -1.91, "lower_mark_eV": -4.4, "upper_mark_eV": -0.4}, "Nb 4d": {"electrons_per_atom": 4.5, "centre_eV": -1.89, "lower_mark_eV": -3.7, "upper_mark_eV": -0.5}, "Zn 3d": {"electrons_per_atom": 9.9, "centre_eV": -7.24, "lower_mark_eV": -7.4, "upper_mark_eV": -7.0}}, "states_at_the_fermi_level_per_eV_per_atom": 0.79, "mean_states_per_eV_per_atom_in_ranges_from_the_fermi_level": {"−1.5 to 0 eV": 1.09, "−0.3 to 0 eV": 0.83, "0 to 0.3 eV": 0.63, "0 to 1.5 eV": 0.58}, "shares_at_the_fermi_level_percent": {"Ta 5d": 56, "Nb 4d": 21, "Zn 3d": 1, "the rest": 22}, "states_at_the_fermi_level_per_eV_per_atom_of_its_element": {"Ta 5d": 0.88, "Nb 4d": 0.66, "Zn 3d": 0.019}}, "structure": {"cell": {"a": 3.353, "c": 6.038}, "sites": [["Ta", "2g", 0, 0, 0.2523], ["Nb", "1c", 0.5, 0.5, 0], ["Zn", "1d", 0.5, 0.5, 0.5]], "relaxed_in": "r²SCAN", "starting_structure": "a calculated one from the Alexandria database"}, "ground_state": {"method": "r²SCAN", "program": "our DFT code", "energy_above_hull_meV_per_atom": 92, "magnetic_order": "none"}, "notes_on_the_results": {"notes": ["Within 1.5 eV of the Fermi level the density of states, per eV and atom and averaged over about 0.1 eV, is highest (1.68) at −1.30 eV. It stays above half of that from −2.03 to −0.28 eV, which reaches beyond those 1.5 eV. Within 1.5 eV of the Fermi level it is lowest (0.44) at +0.40 eV."]}, "run_times": {"this_property": ["Our DFT code, r²SCAN single point with density of states (4 atoms, 726 k-points, 4,400-point k-mesh for the density of states): 41 s on 4 vCPUs (Intel Xeon)."]}}